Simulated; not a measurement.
{"formula": "Pd2TiIn", "space_group": "P4/mmm", "property": "relaxed structure and formation energy", "method": {"name": "r²SCAN", "program": "dft", "known_error": "On alloys and other crystals with few anions or none in our tests, it missed measured formation enthalpies by 0.05 eV per atom and volumes by 1.5% on average. Its competing phases and elements may have used any of our builds. Put on one zero, their energies agreed within 0.13 meV per atom in nine of ten, but about one magnetic run in fifty ended in another state."}, "notes": ["A learned potential took the relaxation's first steps, and DFT finished it. No distortion of lower symmetry was looked for, except any that an order of spins or orbitals brings, so the crystal may be unstable against one.", "The hull is built from a list of measured and predicted phases of these elements, in the same method. Most of those were relaxed by a learned potential and then loosely by DFT, which in a few left the potential's cell as it was.", "In our tests the cohesive energies of 22 transition metals missed by 0.4 eV per atom on average, and a compound carries its elements' errors in proportion.", "The states at the Fermi level are averaged over about 0.1 eV.", "The relaxed crystal is itself among the listed phases, one from the Materials Project."], "structure": {"cell": {"a": 3.251, "c": 6.321}, "sites": [["Pd", "2g", 0, 0, 0.2207], ["Ti", "1c", 0.5, 0.5, 0], ["In", "1d", 0.5, 0.5, 0.5]], "relaxed_in": "r²SCAN", "before_relaxation": {"source": "a calculated one from the Alexandria database", "space_group": "P4/mmm", "cell": {"a": 3.274, "c": 6.372}, "sites": [["Pd", "2g", 0, 0, 0.2202], ["Ti", "1c", 0.5, 0.5, 0], ["In", "1d", 0.5, 0.5, 0.5]]}}, "values": {"formation_energy_eV_per_atom": -0.596, "energy_above_hull_meV_per_atom": 23, "cohesive_energy_eV_per_atom": 4.42, "band_gap_eV": 0.0, "states_at_fermi_level_per_eV_per_atom": 0.49, "unenhanced_sommerfeld_coefficient_mJ_per_K2_per_mol_of_atoms": 1.16, "density_g_per_cm3": 9.34, "volume_Å3_per_atom": 16.7, "magnetic_order": "none", "dimensions_of_bonding": 3, "is_polar": false, "nearest_neighbours_Å": {"Pd–Ti": 2.69, "Pd–In": 2.9}, "neighbours": {"Pd": "4 Ti at 2.69 Å, 5 Pd (1 at 2.79 and 4 at 3.25 Å) and 4 In at 2.90 Å", "Ti": "8 Pd at 2.69 Å, 2 In at 3.16 Å and 4 Ti at 3.25 Å", "In": "8 Pd at 2.90 Å, 2 Ti at 3.16 Å and 4 In at 3.25 Å"}, "lowest_mixture_of_other_formulas": [{"formula": "TiPd3In2", "space_group": "Cmmm", "share_of_atoms": 0.625, "formation_energy_eV_per_atom": -0.6, "structure_is_from": "Alexandria"}, {"formula": "Ti2Pd2In", "space_group": "P4_2/mnm", "share_of_atoms": 0.208, "formation_energy_eV_per_atom": -0.544, "structure_is_by_analogy": true}, {"formula": "Ti3Pd5", "space_group": "P4/mmm", "share_of_atoms": 0.167, "formation_energy_eV_per_atom": -0.63, "structure_is_from": "the Materials Project"}], "energy_above_that_mixture_meV_per_atom": -3}, "notes_on_the_results": {"notes": ["The formation energy is relative to fcc Pd (ferromagnetic in r²SCAN, unlike the real metal; the moments lower that metal by about 10 meV per Pd atom), ω-Ti (lower in r²SCAN than its usual form) and tetragonal In.", "The crystal lies 23 meV per atom above another structure of this formula, one from the Materials Project in space group Fm-3m. That structure has a formation energy of −0.619 eV per atom and 16.4 Å³ per atom, and is listed with 4 atoms in its primitive cell. On its own mesh of k-points, that structure's gap is zero in r²SCAN.", "No lower state came from starting with parallel or opposed spins."]}, "run_times": {"relaxation_and_ground_state": ["The learned potential PET-MAD, first guess at the structure, which DFT may not use (4 atoms): 9 s on 4 vCPUs (Intel Xeon).", "r²SCAN single point, 10 runs: from 5 s (4 atoms, 128 k-points, spin-polarised) to 19 s (8 atoms, 256 k-points, spin-polarised, light settings) on 4 vCPUs, summing to 98 s.", "r²SCAN relaxation (4 atoms, 512 k-points, 6 steps): 7 s on 4 vCPUs (AMD EPYC).", "r²SCAN relaxation (4 atoms, 3,150 k-points, 5 steps): 13 s on 16 vCPUs (AMD EPYC).", "r²SCAN single point with band energies (4 atoms, 648 k-points, bands at 288 k-points): 12 s on 4 vCPUs (Intel Xeon).", "Together these used 12 vCPU-minutes."]}}